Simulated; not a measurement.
{"formula": "Co4Ga3Ge", "space_group": "R3", "property": "magnetic ground state among collinear orders", "method": {"name": "r²SCAN", "program": "dft", "known_error": "On metals of V to Ni other than oxides and halides in our tests, it told rightly whether a magnet has a net moment or is an antiferromagnet in 82 of 96, made strong magnets' net moments 14% too large on average, and gave moments to 13 of 22 that have no magnetic order. Its competing phases and elements may have used one too. Put on one zero, their energies agreed within 0.13 meV per atom in nine of ten, but about one magnetic run in fifty ended in another state."}, "notes": ["The moments are spins alone, and a site's is that within a sphere whose radius is about 0.4 of its atom's shortest bond.", "A label such as Co1 counts that element's sites, in the structure's order.", "Moments that are too large can reverse the polarisation's sign, as they do in iron.", "r²SCAN puts the magnetic metals Cr, Fe and Co too low in energy beside many of their compounds, so one that has been made can seem unstable, most of all where that element is among its competing phases.", "In our tests r²SCAN made most magnetic metals' net moments too large, a few by over half. A weak moment can be several times too large, and even a large one may not be real."], "caution": "Some of these results are doubtful; see the notes after them.", "structure": {"cell": {"a": 6.539, "c": 7.891}, "sites": [["Co", "3a", 0, 0, 0], ["Co", "9b", 0.0229, 0.263, 0.4865], ["Ga", "9b", 0.1082, 0.7076, 0.917], ["Ge", "3a", 0, 0, 0.705]], "relaxed_in": "r²SCAN", "starting_structure": "a calculated one from the Materials Project"}, "values": {"magnetic_order": "ferromagnetic", "kind_of_order_is_decided_in_this_method": true, "net_moment_μB_per_formula_unit": 3.17, "magnetisation_T": 0.38, "site_moments_μB": {"Co1": 0.98, "Co2": 0.91, "Ga": -0.04, "Ge": -0.03}, "spin_polarisation_at_fermi_level_percent": -72, "list_of_orders": [{"order": "parallel spins", "energy_meV_per_magnetic_atom": 0}, {"order": "spins opposed in 1/3 of the Co1–Co2 pairs at 2.78 Å and 2/3 of the Co2–Co2 pairs at 2.80 Å", "energy_meV_per_magnetic_atom": 19.2}, {"order": "spins opposed in 1/3 of the Co1–Co2 pairs at 2.78 Å and none of the Co2–Co2 pairs at 2.80 Å", "energy_meV_per_magnetic_atom": 27}, {"order": "spins opposed in all of the Co1–Co2 pairs at 2.78 Å and all of the Co2–Co2 pairs at 2.80 Å", "energy_meV_per_magnetic_atom": 53}]}, "ground_state": {"method": "r²SCAN", "program": "dft", "energy_above_hull_meV_per_atom": 50}, "notes_on_the_results": {"notes": ["By their coarse meshes of k-points, the list's energies can be several meV off.", "The polarisation is averaged over about 0.1 eV, and is negative since it favours the minority spin.", "This is the lowest state found from ten collinear starts. The list's distances and energies, per Co, are from rougher runs with fewer k-points, on the structure relaxed from parallel spins. With the two compared states relaxed and with the full k-points, the best other state lies 14.4 meV per Co higher. The list leaves out further states, from +31 up."]}}